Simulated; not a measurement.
{"material": "amorphous SiO₂/largely crystalline HfO₂ with an oxide layer of Nb, at 10.9×10¹⁴ cations/cm²", "family": "thinner and thicker dipole layers between amorphous silica and largely crystalline hafnia", "design": {"dopant": "Nb", "codopant": null, "share": 50, "cations": 12}, "added_cations_1e14_per_cm2": {"Nb": 10.88}, "method": "Learned potentials made this structure. NEP89 quenched the two films, and PET-MAD relaxed them, and then, with every mass set to 25 u, melted the middle of the stack at 5000 K, held it at 3200 K for 4.5 ps, cooled it to 1400 K in 9 ps and then to 100 K, and relaxed it. r²SCAN at 500 eV (PAW, Γ point, dipole correction) then relaxed it for up to 12 steps, towards 0.12 eV/Å. Atoms tagged 0 stayed where the potentials put them, and those tagged 2 moved as one body. The undoped stacks' and crystalline oxides' values were calculated beforehand in the DFT code, with the same PAW files. A threshold shift is the vacuum step of a blank, which is the same stack with a layer of HfO₂, less this stack's. The blank's layer has as many cations as this one. What HSE06 adds to the blank is taken from a blank with eight. No cell was tested for whether bonds still join the silica to the hafnia.", "check_against_measurements": "At this dose the method failed its check. With La, Al and Y, mean shifts from the blank were 0.37 V off, where predicting no shift gives 0.29, though the three came out in the measured order. From the stack with no layer, which wasn't the check's zero, they were 0.20 V off. The measured values were interpolated or scaled from other doses, and the other elements and quantities are unchecked at this one. No measured shift was compared for Nb.", "limits": "There is no silicon channel, gate metal or fixed charge, and the layer was put at the interface by hand. The potentials have no explicit long-range electrostatics. PET-MAD's energies favour large dipoles more than r²SCAN's do, so it probably exaggerates differences between layers. The slab's free faces can set its gap. The melt's height is fixed by an assumed volume for each oxide, which the added thickness mostly repeats.", "note": "This is one small glass. Its step scatters from glass to glass by 0.6 to 1.2 V, depending on the layer, so only the mean of many is a prediction. A state's shares are as the DFT code divides it among the atoms, and another division would give other shares.", "zero_of_the_shifts": "The blank only adds HfO₂ to HfO₂, which should shift nothing, yet its vacuum step lies 0.41 ± 0.05 V from that of the stack with no layer, for an unknown cause. So the zero of these shifts is unsure by about that much, and those from the blank were mostly more negative than the measured ones.", "threshold_shift_of_all_cells_V": {"mean": -0.447, "standard_error": 0.063, "cells": 127, "mean_from_the_stack_with_no_layer": -0.03}, "r2SCAN": {"vacuum_step_hafnia_less_silica_eV": -2.304, "slab_gap_eV": 3.405, "highest_filled_state_shares": {"Si": 0.03, "O": 0.96, "Hf": 0.0, "Nb": 0.02}, "lowest_empty_state_shares": {"Si": 0.0, "O": 0.31, "Hf": 0.03, "Nb": 0.66}, "threshold_shift_V": -0.257, "largest_force_left_eV_per_angstrom": 0.088, "dopants": {"Nb": {"effective_coordination_number": 4.89, "oxygen_bond_angstrom": 1.935, "share_of_its_oxygens_on_Si": 0.28, "share_of_its_oxygens_on_Hf": 0.49}}, "Si_O_Si_bridges": 41, "oxygens_on_one_Si": 14, "O_O_bonds": 0}, "structure_from_the_learned_potentials": {"cell_angstrom": [10.5, 10.5, 31.0], "elements": "Si O O O O O Si Si Si O O Si O O O O Si O Si O O Si Si O O O Si O O Si O O Si Si O Si O Si O O Si Si Si O O O O O Si O O O O O O O O O Si O O O Si O Si O Si O O O Si O Hf Hf Hf O O O O O O O O O O O O Hf Hf Hf O O Hf Hf Hf O Hf Hf O Hf Hf O O O O O Hf O O O Hf Hf O Hf O O O Hf O Hf O O O O O O O O Hf O O O O O O Hf Hf Hf O Hf O O O O O Nb Nb O O O Nb Nb O O O O Nb O O O Nb O O Nb Nb O O O O O O Nb Nb O O Nb O Nb O O O O O O O O", "tags": "111000101110100101011000000101000111100011001001010100101011011010010101222211222112211111121122212121211122111121112212211112222212212122211122111111111111111111111111111111111111111111", "positions_angstrom": [[9.666, 6.032, 10.74], [9.031, 5.046, 9.621], [7.958, 9.749, 17.701], [1.648, 9.165, 5.412], [3.771, 7.743, 5.034], [7.476, 1.032, 5.675], [7.043, 1.61, 11.371], [8.667, 5.42, 8.088], [7.902, 2.584, 15.397], [4.935, 9.322, 9.949], [5.349, 5.061, 10.228], [5.131, 8.196, 5.821], [10.426, 0.176, 12.7], [7.151, 5.95, 7.968], [3.136, 3.356, 6.977], [7.047, 7.131, 10.803], [9.757, 3.975, 6.066], [8.957, 5.858, 12.179], [4.71, 3.02, 6.949], [4.267, 2.634, 10.908], [2.991, 4.725, 11.752], [0.182, 9.459, 6.028], [2.316, 7.725, 5.73], [6.136, 0.165, 7.697], [9.752, 8.157, 5.691], [8.655, 4.036, 7.254], [6.038, 0.501, 6.138], [2.74, 8.968, 11.548], [9.465, 2.635, 5.261], [1.698, 4.53, 10.76], [4.958, 1.707, 6.011], [1.26, 6.576, 5.311], [10.224, 6.617, 5.876], [3.981, 8.291, 10.78], [6.31, 1.178, 12.753], [5.362, 3.438, 10.001], [4.03, 7.706, 15.444], [5.891, 5.716, 6.979], [1.317, 1.88, 8.279], [0.708, 3.971, 6.783], [6.204, 9.998, 9.156], [5.854, 6.156, 11.345], [0.189, 0.71, 8.438], [9.818, 6.382, 7.447], [8.511, 9.458, 11.388], [0.458, 9.828, 7.604], [9.933, 0.17, 5.312], [6.626, 0.648, 10.167], [9.016, 1.282, 6.028], [1.238, 3.114, 11.443], [6.062, 6.858, 5.805], [10.386, 0.336, 9.981], [9.345, 1.273, 7.649], [4.539, 5.926, 7.871], [3.304, 7.388, 9.646], [2.402, 7.455, 7.34], [9.496, 7.515, 10.108], [9.585, 5.311, 5.138], [2.888, 10.061, 12.705], [9.171, 1.555, 15.056], [4.741, 8.423, 7.392], [4.735, 7.259, 11.748], [9.524, 0.239, 11.353], [5.104, 2.772, 8.494], [8.096, 8.273, 10.351], [5.697, 9.625, 5.315], [1.774, 3.389, 7.848], [0.733, 5.786, 10.924], [5.662, 4.224, 6.38], [6.364, 5.435, 12.683], [3.788, 7.325, 8.147], [7.437, 8.942, 9.04], [4.398, 4.555, 25.526], [7.899, 9.808, 25.544], [6.148, 1.891, 24.429], [7.898, 0.776, 24.152], [4.742, 4.978, 20.949], [0.385, 9.128, 18.199], [6.15, 8.513, 25.913], [4.4, 3.302, 23.941], [7.902, 8.557, 23.959], [7.368, 4.987, 20.69], [8.415, 6.954, 17.223], [6.146, 5.702, 25.959], [6.145, 0.456, 25.965], [9.641, 7.85, 22.141], [1.486, 7.748, 15.666], [10.165, 7.017, 16.126], [7.77, 3.924, 18.643], [2.743, 6.513, 16.938], [1.032, 5.165, 20.435], [4.398, 0.775, 24.144], [9.714, 1.137, 20.298], [0.829, 3.67, 21.844], [4.398, 9.809, 25.541], [0.898, 0.776, 24.145], [0.898, 4.556, 25.532], [8.062, 3.509, 21.896], [4.401, 8.555, 23.958], [4.462, 8.652, 21.847], [7.897, 4.555, 25.53], [5.964, 8.444, 17.699], [2.648, 0.459, 25.962], [4.458, 7.404, 20.225], [0.824, 0.216, 16.036], [2.698, 7.33, 22.357], [2.65, 7.145, 24.438], [9.645, 3.263, 25.905], [9.617, 1.999, 22.238], [6.044, 2.624, 22.261], [1.019, 8.581, 21.786], [0.892, 4.269, 18.619], [9.651, 8.515, 25.915], [2.3, 9.534, 19.269], [8.249, 10.132, 20.376], [9.72, 1.216, 18.277], [7.899, 6.03, 24.146], [9.648, 1.894, 24.433], [6.714, 9.584, 14.957], [9.65, 7.146, 24.44], [2.65, 5.704, 25.959], [2.704, 4.561, 22.124], [0.637, 2.685, 20.068], [6.201, 7.372, 22.321], [3.869, 2.71, 14.017], [2.65, 3.264, 25.897], [0.894, 3.303, 23.947], [9.65, 0.458, 25.966], [2.648, 1.892, 24.428], [7.898, 3.303, 23.944], [4.21, 2.648, 17.012], [9.648, 5.704, 25.959], [0.9, 6.028, 24.145], [9.637, 4.605, 22.22], [0.899, 8.554, 23.958], [7.797, 8.593, 21.704], [0.898, 9.81, 25.54], [6.149, 7.146, 24.438], [6.147, 3.261, 25.898], [2.843, 6.027, 20.64], [0.862, 5.904, 17.292], [7.981, 3.198, 16.86], [4.4, 6.028, 24.141], [2.648, 8.516, 25.912], [4.215, 2.5, 20.025], [3.015, 9.135, 15.66], [9.847, 10.201, 17.234], [2.918, 8.532, 17.578], [1.98, 4.307, 9.165], [7.161, 6.897, 14.897], [6.481, 9.8, 19.102], [0.376, 0.96, 14.364], [6.49, 1.82, 15.347], [8.129, 2.558, 20.097], [9.494, 4.65, 18.621], [6.206, 5.327, 18.42], [6.074, 6.19, 20.022], [1.516, 3.189, 16.966], [4.182, 0.161, 15.852], [6.231, 1.073, 18.563], [3.025, 2.836, 12.297], [3.178, 4.998, 15.651], [2.928, 5.424, 18.646], [2.917, 3.207, 15.748], [4.226, 1.435, 18.516], [9.243, 8.867, 15.767], [7.256, 7.723, 19.952], [2.751, 2.13, 22.303], [9.639, 5.861, 14.71], [7.908, 3.756, 14.277], [2.568, 0.993, 12.096], [5.642, 0.404, 14.415], [7.96, 5.57, 13.776], [6.751, 3.07, 10.744], [2.894, 9.708, 21.296], [4.225, 3.242, 21.841], [4.361, 9.883, 13.339], [7.334, 8.193, 16.392], [1.432, 2.445, 14.322], [2.438, 0.899, 18.477], [4.428, 10.04, 19.106], [5.985, 9.743, 21.153], [0.548, 10.164, 20.659], [1.96, 9.904, 14.045], [1.645, 7.709, 20.094], [8.643, 1.571, 11.571]]}, "structure_after_r2SCAN": {"cell_angstrom": [10.5, 10.5, 31.0], "elements": "Si O O O O O Si Si Si O O Si O O O O Si O Si O O Si Si O O O Si O O Si O O Si Si O Si O Si O O Si Si Si O O O O O Si O O O O O O O O O Si O O O Si O Si O Si O O O Si O Hf Hf Hf O O O O O O O O O O O O Hf Hf Hf O O Hf Hf Hf O Hf Hf O Hf Hf O O O O O Hf O O O Hf Hf O Hf O O O Hf O Hf O O O O O O O O Hf O O O O O O Hf Hf Hf O Hf O O O O O Nb Nb O O O Nb Nb O O O O Nb O O O Nb O O Nb Nb O O O O O O Nb Nb O O Nb O Nb O O O O O O O O", "tags": "111000101110100101011000000101000111100011001001010100101011011010010101222211222112211111121122212121211122111121112212211112222212212122211122111111111111111111111111111111111111111111", "positions_angstrom": [[9.794, 6.118, 10.686], [9.072, 5.122, 9.629], [8.372, 9.935, 17.654], [1.648, 9.165, 5.412], [3.771, 7.743, 5.034], [7.476, 1.032, 5.675], [7.146, 1.669, 11.322], [8.667, 5.42, 8.088], [8.284, 2.703, 15.392], [5.084, 9.276, 9.929], [5.517, 5.113, 10.23], [5.131, 8.196, 5.821], [10.59, 0.334, 12.694], [7.151, 5.95, 7.968], [3.136, 3.356, 6.977], [7.2, 7.201, 10.793], [9.757, 3.975, 6.066], [9.154, 6.01, 12.164], [4.71, 3.02, 6.949], [4.424, 2.74, 10.948], [3.097, 4.794, 11.719], [0.182, 9.459, 6.028], [2.316, 7.725, 5.73], [6.136, 0.165, 7.697], [9.752, 8.157, 5.691], [8.655, 4.036, 7.254], [6.038, 0.501, 6.138], [2.969, 9.023, 11.576], [9.465, 2.635, 5.261], [1.792, 4.546, 10.748], [4.958, 1.707, 6.011], [1.26, 6.576, 5.311], [10.224, 6.617, 5.876], [4.131, 8.267, 10.767], [6.415, 1.265, 12.719], [5.472, 3.492, 9.962], [4.422, 7.862, 15.39], [5.891, 5.716, 6.979], [1.317, 1.88, 8.279], [0.708, 3.971, 6.783], [6.311, 10.018, 9.148], [6.049, 6.189, 11.357], [0.189, 0.71, 8.438], [9.818, 6.382, 7.447], [8.644, 9.497, 11.456], [0.458, 9.828, 7.604], [9.933, 0.17, 5.312], [6.681, 0.667, 10.178], [9.016, 1.282, 6.028], [1.375, 3.147, 11.478], [6.062, 6.858, 5.805], [10.448, 0.339, 9.987], [9.345, 1.273, 7.649], [4.539, 5.926, 7.871], [3.362, 7.404, 9.665], [2.402, 7.455, 7.34], [9.646, 7.608, 10.075], [9.585, 5.311, 5.138], [3.125, 10.15, 12.684], [9.54, 1.658, 15.109], [4.741, 8.423, 7.392], [4.883, 7.248, 11.747], [9.637, 0.297, 11.386], [5.104, 2.772, 8.494], [8.248, 8.352, 10.36], [5.697, 9.625, 5.315], [1.774, 3.389, 7.848], [0.847, 5.818, 10.87], [5.662, 4.224, 6.38], [6.602, 5.507, 12.707], [3.788, 7.325, 8.147], [7.604, 9.035, 9.046], [4.92, 4.847, 25.487], [8.42, 10.099, 25.506], [6.669, 2.182, 24.391], [8.42, 1.067, 24.113], [5.242, 5.211, 20.892], [0.798, 9.322, 18.168], [6.671, 8.805, 25.875], [4.92, 3.594, 23.902], [8.423, 8.849, 23.92], [7.86, 5.22, 20.651], [8.849, 7.117, 17.173], [6.667, 5.994, 25.92], [6.666, 0.748, 25.927], [10.159, 8.094, 22.135], [1.889, 7.935, 15.577], [10.565, 7.166, 16.036], [8.219, 4.106, 18.611], [3.177, 6.737, 16.854], [1.536, 5.378, 20.359], [4.92, 1.066, 24.105], [10.212, 1.362, 20.25], [1.333, 3.899, 21.783], [4.919, 10.101, 25.502], [1.419, 1.068, 24.106], [1.419, 4.848, 25.493], [8.573, 3.751, 21.851], [4.922, 8.846, 23.919], [4.958, 8.885, 21.804], [8.418, 4.846, 25.491], [6.42, 8.557, 17.702], [3.169, 0.751, 25.923], [4.973, 7.631, 20.182], [1.252, 0.401, 16.001], [3.218, 7.576, 22.311], [3.171, 7.437, 24.4], [10.166, 3.555, 25.866], [10.142, 2.249, 22.199], [6.561, 2.875, 22.238], [1.532, 8.825, 21.735], [1.355, 4.48, 18.553], [10.172, 8.807, 25.876], [2.774, 9.75, 19.177], [8.756, 10.362, 20.367], [10.166, 1.393, 18.24], [8.42, 6.322, 24.107], [10.169, 2.185, 24.395], [7.01, 9.727, 14.934], [10.171, 7.438, 24.401], [3.171, 5.995, 25.92], [3.207, 4.808, 22.064], [1.125, 2.906, 20.008], [6.711, 7.636, 22.289], [4.179, 2.828, 13.997], [3.171, 3.555, 25.858], [1.415, 3.595, 23.909], [10.17, 0.75, 25.927], [3.17, 2.184, 24.389], [8.419, 3.595, 23.906], [4.666, 2.885, 16.998], [10.169, 5.995, 25.921], [1.421, 6.32, 24.106], [10.152, 4.85, 22.143], [1.42, 8.845, 23.919], [8.325, 8.826, 21.645], [1.419, 10.102, 25.502], [6.67, 7.437, 24.399], [6.668, 3.553, 25.86], [3.335, 6.257, 20.565], [1.297, 6.089, 17.207], [8.348, 3.35, 16.839], [4.921, 6.32, 24.102], [3.17, 8.807, 25.873], [4.748, 2.723, 19.994], [3.387, 9.305, 15.492], [10.272, 10.386, 17.187], [3.313, 8.76, 17.473], [2.027, 4.296, 9.158], [7.482, 7.019, 14.904], [6.925, 9.985, 19.055], [0.721, 1.094, 14.317], [6.876, 1.922, 15.33], [8.621, 2.772, 20.072], [9.952, 4.805, 18.549], [6.693, 5.538, 18.376], [6.58, 6.427, 19.96], [1.92, 3.348, 16.905], [4.492, 0.383, 15.89], [6.708, 1.279, 18.542], [3.183, 2.949, 12.335], [3.586, 5.164, 15.602], [3.414, 5.682, 18.571], [3.352, 3.379, 15.734], [4.72, 1.654, 18.477], [9.64, 9.03, 15.712], [7.79, 7.943, 19.906], [3.265, 2.385, 22.264], [9.951, 6.003, 14.66], [8.272, 3.851, 14.249], [2.844, 1.075, 12.07], [5.924, 0.562, 14.45], [8.237, 5.678, 13.771], [6.896, 3.104, 10.631], [3.403, 9.927, 21.218], [4.74, 3.493, 21.796], [4.5, 9.917, 13.529], [7.749, 8.345, 16.35], [1.755, 2.595, 14.231], [2.925, 1.15, 18.49], [4.902, 10.224, 19.014], [6.477, 9.957, 21.075], [1.053, 10.389, 20.606], [2.125, 9.999, 13.969], [2.132, 7.936, 20.05], [8.739, 1.62, 11.549]]}, "run_times": ["melt and quench of 2 cells with the learned potential PET-MAD, 64 runs (186 atoms): 3,165 to 6,610 s each on 4 vCPUs (AMD EPYC, Intel Xeon).", "r²SCAN relaxation, 128 runs (186 atoms): 113 to 1,153 s each on 16 vCPUs (AMD EPYC, Intel Xeon).", "HSE06 single point, 4 runs (186 atoms): 591 to 1,228 s each on 16 vCPUs (AMD EPYC, Intel Xeon)."]}